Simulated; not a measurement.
{"formula": "C14H16O4", "space_group": "P-1", "property": "relaxed structure and formation energy", "method": {"name": "r²SCAN+rVV10", "program": "dft", "known_error": "On molecular and organic crystals with hydrogen in our tests, none with a Hubbard U, it put 14 formation energies 0.1 eV per atom below their measured enthalpies, and made volumes 5% too small, on average. Its competing phases and elements may have used any of our builds. Put on one zero, their energies agreed within 0.13 meV per atom in nine of ten, but about one magnetic run in fifty ended in another state."}, "notes": ["The hull is built from a list of measured and predicted phases of these elements, in the same method. Most of those were relaxed by a learned potential and then loosely by DFT, which in a few left the potential's cell as it was.", "The formation energy leaves out zero-point energy, which matters with so much hydrogen.", "The cohesive energy is relative to free atoms, and not to free molecules.", "An organic compound can lie far above the hull and still keep, since its bonds change only over high barriers.", "The groups are judged by their atoms' distances, and leave out bonds to metals.", "A label such as C1 counts that element's sites, in the structure's order.", "The formation energy is relative to graphite, H₂ molecules and O₂ molecules.", "Our list of phases has no other structure of this formula, so none was compared.", "In a crystal of molecules, the gap in r²SCAN+rVV10 was typically 35 to 45% narrower than by G₀W₀ in our tests."], "values": {"formation_energy_eV_per_atom": -0.265, "energy_above_hull_meV_per_atom": 187, "cohesive_energy_eV_per_atom": 4.87, "band_gap_eV": 2.6, "gap_is_direct": false, "least_direct_gap_eV": 2.63, "density_g_per_cm3": 1.41, "volume_Å3_per_atom": 8.57, "magnetic_order": "none", "covalent_groups_of_non_metals_per_formula_unit": {"C14H16O4": 1}, "dimensions_of_bonding": 0, "is_polar": false, "nearest_neighbours_Å": {"H–O": 1.02, "C–H": 1.08, "C–O": 1.25, "C–C": 1.34}, "neighbours": {"C1, C2 and C14": "3 H at 1.09 Å and 1 C at 1.50 to 1.52 Å", "C3, C6, C8 and C11": "1 O at 1.25 to 1.35 Å and 2 C at 1.39 to 1.50 Å", "C4": "3 H at 1.09 Å and 1 O at 1.43 Å", "C5 and C10": "3 C at 1.40 to 1.45 Å", "C7": "1 O at 1.47 Å and 3 C (1 at 1.50 and 2 at 1.52 Å)", "C9 and C13": "1 H at 1.08 Å and 2 C at 1.34 to 1.44 Å (C–C–C 119 to 120°)", "C12": "1 H at 1.08 Å and 2 C at 1.34 and 1.50 Å (C–C–C 121°)", "H1, H2, H3, H4, H5, H6, H7, H9, H10, H11, H12, H13, H14, H15 and H16": "1 C at 1.08 to 1.09 Å", "H8": "1 O at 1.02 Å, facing 1 O at 1.49 Å (O–H···O 153°)", "O1": "1 C at 1.25 Å", "O2 and O4": "2 C at 1.34 to 1.47 Å (117 to 119° apart)", "O3": "1 H at 1.02 Å and 1 C at 1.33 Å"}, "lowest_mixture_of_other_formulas": [{"formula": "H2O", "space_group": "R-3", "share_of_atoms": 0.353, "formation_energy_eV_per_atom": -1.067, "structure_is_from": "the Materials Project"}, {"formula": "C", "share_of_atoms": 0.353}, {"formula": "CH4", "space_group": "I-43m", "share_of_atoms": 0.294, "formation_energy_eV_per_atom": -0.258, "structure_is_from": "the Materials Project"}], "energy_above_that_mixture_meV_per_atom": 187}, "structure": {"cell": {"a": 7.061, "b": 7.889, "c": 11.072, "alpha": 77.27, "beta": 76.02, "gamma": 83.93}, "sites": [["C", "2i", 0.0501, 0.3106, 0.4229], ["C", "2i", 0.2172, 0.8772, 0.8157], ["C", "2i", 0.2291, 0.8297, 0.9523], ["C", "2i", 0.2301, 0.3831, 0.8131], ["C", "2i", 0.2486, 0.9557, 0.0254], ["C", "2i", 0.2544, 0.1392, 0.9785], ["C", "2i", 0.2657, 0.2544, 0.3845], ["C", "2i", 0.2642, 0.8935, 0.1542], ["C", "2i", 0.2773, 0.2517, 0.0534], ["C", "2i", 0.2839, 0.0064, 0.2313], ["C", "2i", 0.2911, 0.1846, 0.1783], ["C", "2i", 0.3007, 0.0634, 0.4331], ["C", "2i", 0.3059, 0.9477, 0.3603], ["C", "2i", 0.3921, 0.3623, 0.4283], ["H", "2i", 0.038, 0.7634, 0.6135], ["H", "2i", 0.0017, 0.2856, 0.5263], ["H", "2i", 0.0287, 0.4495, 0.3851], ["H", "2i", 0.0896, 0.9642, 0.8035], ["H", "2i", 0.1093, 0.4474, 0.8718], ["H", "2i", 0.2084, 0.7572, 0.7846], ["H", "2i", 0.2084, 0.4027, 0.717], ["H", "2i", 0.2458, 0.6665, 0.135], ["H", "2i", 0.2822, 0.3906, 0.0188], ["H", "2i", 0.3173, 0.0243, 0.5304], ["H", "2i", 0.328, 0.8094, 0.3954], ["H", "2i", 0.3448, 0.946, 0.7575], ["H", "2i", 0.3554, 0.3405, 0.5319], ["H", "2i", 0.3685, 0.4344, 0.8119], ["H", "2i", 0.3672, 0.5002, 0.3892], ["H", "2i", 0.4533, 0.6755, 0.6025], ["O", "2i", 0.223, 0.6712, 0.0036], ["O", "2i", 0.2334, 0.1989, 0.8587], ["O", "2i", 0.26, 0.7243, 0.206], ["O", "2i", 0.3219, 0.2985, 0.2451]], "relaxed_in": "r²SCAN+rVV10", "before_relaxation": {"source": "a measured one from the Crystallography Open Database", "space_group": "P-1", "cell": {"a": 7.38, "b": 8.007, "c": 11.288, "alpha": 77.95, "beta": 77.41, "gamma": 84.47}, "sites": [["C", "2i", 0.0566, 0.3053, 0.4151], ["C", "2i", 0.2184, 0.8759, 0.8223], ["C", "2i", 0.2314, 0.8315, 0.9552], ["C", "2i", 0.2353, 0.3725, 0.8181], ["C", "2i", 0.2502, 0.9569, 0.0284], ["C", "2i", 0.2568, 0.1368, 0.9836], ["C", "2i", 0.2623, 0.2547, 0.3814], ["C", "2i", 0.2651, 0.898, 0.1534], ["C", "2i", 0.2768, 0.2472, 0.0573], ["C", "2i", 0.284, 0.01, 0.2296], ["C", "2i", 0.2899, 0.1825, 0.1789], ["C", "2i", 0.2996, 0.0683, 0.4268], ["C", "2i", 0.3062, 0.9533, 0.3566], ["C", "2i", 0.3788, 0.3647, 0.426], ["H", "2i", 0.0131, 0.761, 0.6191], ["H", "2i", 0.0169, 0.2843, 0.5035], ["H", "2i", 0.036, 0.4246, 0.3824], ["H", "2i", 0.11, 0.95, 0.8133], ["H", "2i", 0.1365, 0.428, 0.869], ["H", "2i", 0.2097, 0.7733, 0.793], ["H", "2i", 0.2154, 0.3949, 0.7348], ["H", "2i", 0.2492, 0.6759, 0.1547], ["H", "2i", 0.2816, 0.364, 0.0259], ["H", "2i", 0.3187, 0.0316, 0.5072], ["H", "2i", 0.3249, 0.8376, 0.3884], ["H", "2i", 0.3273, 0.933, 0.7749], ["H", "2i", 0.3466, 0.3483, 0.5146], ["H", "2i", 0.3519, 0.4155, 0.8189], ["H", "2i", 0.3557, 0.4828, 0.391], ["H", "2i", 0.4919, 0.6672, 0.5992], ["O", "2i", 0.2258, 0.678, 0.0035], ["O", "2i", 0.2385, 0.1928, 0.8648], ["O", "2i", 0.261, 0.7315, 0.2057], ["O", "2i", 0.3164, 0.2975, 0.2468]]}}, "measured": ["Measured at 298 K: a = 7.380 Å, b = 8.007 Å, c = 11.288 Å, α = 77.95°, β = 77.41° and γ = 84.47° (Liu et al., Acta Crystallographica E, 2010; COD 2226130). The relaxed volume is 8.3% smaller. In the measured cell, the relaxed fractional coordinates put every atom but H within 0.11 Å of its measured place, and every H within 0.29 Å. A measured place of H is often rough, above all where it was found with X-rays, which hardly see H and put it too near the atom that it is bonded to."], "notes_on_the_results": {"notes": ["DFT reaches this structure both by itself and after a learned potential has taken the relaxation's first steps. No distortion of lower symmetry was looked for, except any that an order of spins or orbitals brings, so the crystal may be unstable against one.", "Its volume ends 8% smaller than in the measured structure from which it began. The calculation leaves out thermal and zero-point expansion.", "The strongest bonds, judged by their lengths, form separate C₁₄H₁₆O₄ groups, and the shortest contact between those is H–O at 2.19 Å. Between atoms other than H it is C–O at 3.23 Å.", "No moments survive from a start with parallel spins.", "The band gap is indirect, from the zone-boundary point k = (0, 0.5, 0.5) to the zone-boundary point k = (0, 0, 0.5). The least direct gap lies at a point near k = (−0.09, 0.11, 0.35). Here k is in the reciprocal axes of the conventional cell."]}, "run_times": {"relaxation_and_ground_state": ["The learned potential PET-MAD, first guess at the structure, which DFT may not use (68 atoms): 53 s on 4 vCPUs (Intel Xeon).", "r²SCAN+rVV10 single point, 2 runs (68 atoms, 18 k-points, spin-polarised): 21 to 30 s each on 16 vCPUs (Intel Xeon).", "r²SCAN+rVV10 relaxation, 4 runs (68 atoms): from 12 s (18 k-points, 2 steps) to 53 s (18 k-points, 14 steps) on 16 vCPUs (Intel Xeon), summing to 2.1 min.", "r²SCAN+rVV10 single point with band energies, 3 runs (68 atoms, 18 k-points): from 11 s (bands at 15 k-points) to 27 s (bands at 81 k-points) on 16 vCPUs (Intel Xeon), summing to 64 s.", "Together these used 68 vCPU-minutes."]}}